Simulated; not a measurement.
{"formula": "TiCu4In", "space_group": "F-43m", "property": "relaxed structure and formation energy", "method": {"name": "r²SCAN", "program": "dft", "known_error": "On alloys and other crystals with few anions or none in our tests, it missed measured formation enthalpies by 0.05 eV per atom and volumes by 1.5% on average. Its competing phases and elements may have used any of our builds. Put on one zero, their energies agreed within 0.13 meV per atom in nine of ten, but about one magnetic run in fifty ended in another state."}, "notes": ["A learned potential took the relaxation's first steps, and DFT finished it. No distortion of lower symmetry was looked for, except any that an order of spins or orbitals brings, so the crystal may be unstable against one.", "The hull is built from a list of measured and predicted phases of these elements, in the same method. Most of those were relaxed by a learned potential and then loosely by DFT, which in a few left the potential's cell as it was.", "In our tests the cohesive energies of 22 transition metals missed by 0.4 eV per atom on average, and a compound carries its elements' errors in proportion.", "The states at the Fermi level are averaged over about 0.1 eV.", "The formation energy is relative to ω-Ti (lower in r²SCAN than its usual form), fcc Cu and tetragonal In.", "Our list of phases has no other structure of this formula, so none was compared.", "r²SCAN can give a metal moments that are too large, or that the real one lacks, and can choose the wrong order."], "values": {"formation_energy_eV_per_atom": -0.087, "energy_above_hull_meV_per_atom": 20, "cohesive_energy_eV_per_atom": 3.86, "band_gap_eV": 0.0, "states_at_fermi_level_per_eV_per_atom": 0.54, "unenhanced_sommerfeld_coefficient_mJ_per_K2_per_mol_of_atoms": 1.28, "density_g_per_cm3": 8.34, "volume_Å3_per_atom": 13.83, "magnetic_order": "antiferromagnetic", "kind_of_order_is_decided_in_this_method": true, "net_moment_μB_per_formula_unit": 0.0, "dimensions_of_bonding": 3, "is_polar": false, "nearest_neighbours_Å": {"Cu–Cu": 2.44, "Cu–In": 2.87, "Ti–Cu": 2.87}, "neighbours": {"Ti": "12 Cu at 2.87 Å and 4 In at 3.00 Å", "Cu": "6 Cu (3 at 2.44 and 3 at 2.46 Å), 3 Ti at 2.87 Å and 3 In at 2.87 Å [icosahedron]", "In": "12 Cu at 2.87 Å and 4 Ti at 3.00 Å"}, "lowest_mixture_of_other_formulas": [{"formula": "Cu", "share_of_atoms": 0.542}, {"formula": "Ti2Cu2In", "space_group": "P4_2/mnm", "share_of_atoms": 0.312, "formation_energy_eV_per_atom": -0.223, "structure_is_by_analogy": true}, {"formula": "Ti2In5", "space_group": "P4/mbm", "share_of_atoms": 0.146, "formation_energy_eV_per_atom": -0.251, "structure_is_from": "the Materials Project"}], "energy_above_that_mixture_meV_per_atom": 20}, "structure": {"cell": {"a": 6.923}, "sites": [["Ti", "4a", 0, 0, 0], ["Cu", "16e", 0.6254, 0.6254, 0.6254], ["In", "4c", 0.25, 0.25, 0.25]], "relaxed_in": "r²SCAN", "before_relaxation": {"source": "a calculated one from the Alexandria database", "space_group": "F-43m", "cell": {"a": 6.995}, "sites": [["Ti", "4a", 0, 0, 0], ["Cu", "16e", 0.6256, 0.6256, 0.6256], ["In", "4c", 0.25, 0.25, 0.25]]}}, "notes_on_the_results": {"notes": ["The relaxed crystal is itself among the listed phases, one from Alexandria."]}, "run_times": {"relaxation_and_ground_state": ["The learned potential PET-MAD, first guess at the structure, which DFT may not use (6 atoms): 13 s on 4 vCPUs (AMD EPYC).", "r²SCAN single point, 7 runs: from 7 s (6 atoms, 8×8×8 k-mesh, light settings) to 30 s (12 atoms, 256 k-points, spin-polarised, light settings) on 4 vCPUs (AMD EPYC), summing to 2.1 min.", "r²SCAN single point, 4 runs (spin-polarised): from 20 s (24 atoms, 128 k-points, light settings) to 45 s (24 atoms, 432 k-points) on 16 vCPUs (AMD EPYC), summing to 1.9 min.", "r²SCAN relaxation (6 atoms, 8×8×8 k-mesh, spin-polarised, 5 steps): 19 s on 4 vCPUs (AMD EPYC).", "r²SCAN single point with band energies (24 atoms, 432 k-points, bands at 70 k-points, spin-polarised): 84 s on 16 vCPUs (AMD EPYC).", "Together these used 63 vCPU-minutes."]}}